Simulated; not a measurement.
{"formula": "CsRbSrI4", "space_group": "I4mm", "property": "band gap", "method": {"name": "HSE06, without phonons or spin–orbit coupling, but for the values that name the coupling", "program": "dft"}, "notes": ["The change that spin–orbit coupling makes to the gap is from HSE06 made self-consistent with it.", "Coordinates of k are in the reciprocal axes of the conventional cell."], "structure": {"cell": {"a": 6.289, "c": 18.83}, "sites": [["Cs", "2a", 0, 0, 0], ["Rb", "2a", 0, 0, 0.2723], ["Sr", "2a", 0, 0, 0.6343], ["I", "2a", 0, 0, 0.4633], ["I", "2a", 0, 0, 0.8049], ["I", "4b", 0, 0.5, 0.1395]], "relaxed_in": "r²SCAN+rVV10", "starting_structure": "a calculated one from the Alexandria database"}, "values": {"band_gap_eV": 4.57, "gap_type": "indirect", "valence_top_at": "zone-boundary point k = (0.5, 0.5, 0)", "conduction_bottom_at": "Γ", "least_direct_gap_eV": 4.71, "least_direct_gap_at": "Γ", "band_gap_with_spin_orbit_eV": 4.39, "gap_type_with_spin_orbit": "direct, or nearly so", "least_direct_gap_with_spin_orbit_eV": 4.39}, "ground_state": {"method": "r²SCAN+rVV10", "program": "dft", "energy_above_hull_meV_per_atom": 72, "band_gap_eV": 4.13, "band_gap_with_spin_orbit_eV": 3.97, "magnetic_order": "none"}, "notes_on_the_results": {"on_the_method": {"known_error": "In our tests on ten ionic halides to which it gave 4 to 6 eV, HSE06 was 1.1 to 2.6 eV narrower than the measured band gap."}}, "run_times": {"this_property": ["HSE06 single point with band energies, 2 runs (7 atoms): 14 s (9 k-points, bands at 1 k-point) and 29 s (3×3×3 k-mesh, bands at 5 k-points) on 16 vCPUs (Intel Xeon).", "HSE06+SOC single point with band energies (7 atoms, 9 k-points, bands at 1 k-point): 37 s on 16 vCPUs (Intel Xeon).", "Together these used 21 vCPU-minutes."]}}